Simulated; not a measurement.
{"formula": "Ru2FeSn", "space_group": "Fm-3m", "property": "Mössbauer parameters", "of": {"nucleus": "119Sn"}, "method": {"name": "r²SCAN", "program": "dft", "known_error": "In our tests its isomer shifts missed 27 measured ones by 0.12 mm/s on average, and its splittings were typically a quarter off, and too large for tin(II)."}, "notes": ["The parameters are for atoms at rest. Velocities are for the γ ray of 23.87 keV.", "The hyperfine field rests on the calculated magnetic order, leaves out its orbital and dipolar parts, and isn't given as a value. At Sb in Pd₂MnSb it was 15% too large (Phys. Rev. C 13, OSTI 7362589).", "The isomer shift is against CaSnO₃ or SnO₂, from the density at the nucleus by a straight line that is fitted to the measured shifts of 27 sites. How well it ranks similar crystals hasn't been tested.", "The values leave out spin–orbit coupling.", "The remaining notes are on the crystal's structure and ground state.", "r²SCAN can give a metal moments that are too large, or that the real one lacks, and can choose the wrong order."], "values": {"sites": {"Sn": {"isomer_shift_mm_per_s": 1.22, "quadrupole_splitting_mm_per_s": 0, "contact_hyperfine_field_T": null}}}, "structure": {"cell": {"a": 6.184}, "sites": [["Ru", "8c", 0.25, 0.25, 0.25], ["Fe", "4a", 0, 0, 0], ["Sn", "4b", 0.5, 0.5, 0.5]], "relaxed_in": "r²SCAN", "starting_structure": "a measured one from the Crystallography Open Database"}, "ground_state": {"method": "r²SCAN", "program": "dft", "energy_above_hull_meV_per_atom": 0, "magnetic_order": "ferromagnetic"}, "notes_on_the_results": {"notes": ["At Sn the calculation gives a contact hyperfine field of +17.1 T, counted as positive along the crystal's net spin moment.", "By Löwdin's projections, Sn's valence shell holds 1.28 s and 2.90 p electrons. These counts move charge from anions to cations, so they compare only between sites with like neighbours, and to about 0.03 electron. In a few test crystals an s electron was worth about +3.6 mm/s of shift, and a p electron −0.4."]}, "run_times": {"this_property": ["r²SCAN single point with electric field gradients (4 atoms, 26×26×26 k-mesh, spin-polarised): 34 s on 16 vCPUs (AMD EPYC).", "r²SCAN single point with electric field gradients (4 atoms, 19×19×19 k-mesh, spin-polarised): 35 s on 4 vCPUs (AMD EPYC).", "r²SCAN single point (4 atoms, 15×15×15 k-mesh, spin-polarised): 21 s on 4 vCPUs (AMD EPYC).", "Together these used 13 vCPU-minutes."]}}